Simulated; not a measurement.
{"material": "HfO2 with Er on 6.25% of the cation sites and compensating vacancies on 1.56% of the O sites, as a (001) film at -2% biaxial strain", "wanted": "its permittivity, stiffness and piezoelectric constants", "series": ["HfO2 with 2 X on cation sites and 1 anion vacancy, in a cell of 32 formula units, as a (001) film at -2% strain: the element X changes", "Fluorite oxides with 2 Er on cation sites and 1 anion vacancy, in a cell of 32 formula units, as a (001) film at -2% strain: the host changes", "HfO2 with 2 Er on cation sites and 1 anion vacancy, in a cell of 32 formula units, as a (001) film: the strain changes"], "method": "Plane-wave PAW DFT in our DFT code, at 0 K, in a neutral periodic cell of 32 formula units, Hf30Er2O63, with a smooth cutoff centred at 570 eV (510 in HSE06). Structures were searched with the learned potential PET-MAD, and relaxed on the forces of r²SCAN+rVV10. The cations are in one fixed quasi-random arrangement. Vacancies and guest anions are on the lowest sites that a search of each stress-free phase found. The search for the tetragonal phase leans against forms in which Hf and Zr lose their eighth bond, so such a form can lie lower. The film is a bulk cell with no surfaces, whose plane is held at this strain from the same composition's stress-free polar phase (positive is tensile). It can stretch and shear out of that plane. The other phases are clamped to that plane, each in the lowest of the orientations that fit it best. One that wasn't found may last in an orientation that fits less well. The 4f shell of Er is held in the core. Values in r²SCAN, PBEsol and LDA are each relaxed again in that functional, on its own lattice. Gaps are between the last filled and the first empty level on four k-points that include Γ, after a search for lower electronic states, and HSE06's are on the r²SCAN+rVV10 structures. Optical permittivities and Born charges are by perturbation theory, on k-points that our DFT code refines. The ions' harmonic response, the stiffness and the Berry phases are by finite differences on the k-point (¼, ¼, ¼).", "definitions": "Permittivities are relative and at fixed strain, stiffnesses are at fixed field, and piezoelectric constants are the proper ones. All are those of one domain, with no part from moving walls, hopping defects or a change of phase. Axes 1, 2 and 3 are x, y and z, which lie along or near each cell's a, b and c. In the polar phase a is the long axis, and c points along the polarisation as counted from the fluorite structure. The tetragonal phase has a cell like the fluorite's, and its fourfold axis is that of its largest shift, which is usually a. d33f is along the normal of the film, with the plane across it clamped. A mean is a third of the trace. Stiffnesses are the slopes of the stress in the strained state, and C13 is that of σ3. The effective polar frequency is that at which one vibration with all the Born charges' strength would give the ions' part of the permittivity. The shifts are means along axis 3, for a field or a strain along it, and linearity is tested only there. Coordinations are Hoppe's effective ones.", "known_errors": ["Mean errors of r²SCAN+rVV10 against measurements at room temperature, with marks that were set beforehand: monoclinic and polar fluorites' static permittivity, 17% on 4 values (mark 25%); bulk yttria-stabilised zirconia's static permittivity, 21% on 4 values (mark 20%) and 44% on 1 change with doping, which misses; doped tetragonal and cubic films' static permittivity, 41% on 6 values (mark 25%), which misses; yttria-stabilised zirconia's optical permittivity, 9% on 1 value (mark 10%).", "For HfO2 and its alloys alone, the sizes were off by these amounts: static permittivity −31 to +145% (8 values).", "For ZrO2 and its alloys alone, the sizes were off by these amounts: static permittivity −11 to +27% (6 values); optical permittivity +9% (1 value).", "Laboratories differ by up to about half on these permittivities. Stiffnesses, piezoelectric constants, strained films and uncompensated vacancies weren't checked against measurements.", "Against denser k-meshes, in one or two doped cells, the semilocal permittivities, stiffnesses and e33 moved by 0.2% at most, and the shears' e by under 2%, but the one k-point splits tetragonal HfO2's two equal principal values by up to 6%.", "In 16 polar cells VASP, along our DFT code's patterns of shifts, differed on average by 2.9% in the ions' part of ε33, 3.7% in e33 and 0.6% in C33.", "In 3 doped hafnias, the standard deviation between two or three quasi-random arrangements was 0 to 2% in the monoclinic phase's mean static permittivity, 1 to 5% in the polar one's, 18 to 39% in the tetragonal one's and 7 to 43% in e33.", "In 5 doped zirconias, the standard deviation between two or three quasi-random arrangements was 0 to 1% in the monoclinic phase's mean static permittivity, 1 to 10% in the polar one's, 2 to 7% in the tetragonal one's and 3 to 32% in e33."], "phases": {"polar orthorhombic (Pca2₁)": {"mean_static_permittivity": {"r²SCAN+rVV10": 19.7, "r²SCAN": 20.1, "PBEsol": 20.8, "LDA": 20.0}, "static_permittivity_normal_to_the_film": {"r²SCAN+rVV10": 21.3, "r²SCAN": 21.7, "PBEsol": 22.2, "LDA": 21.3}, "static_permittivity_11_22_33": {"r²SCAN+rVV10": [17.4, 20.3, 21.3], "r²SCAN": [17.8, 20.8, 21.7], "PBEsol": [18.4, 21.9, 22.2], "LDA": [17.6, 21.1, 21.3]}, "mean_optical_permittivity": {"r²SCAN+rVV10": 4.69, "r²SCAN": 4.67, "PBEsol": 5.09, "LDA": 5.11}, "e33_C_per_m2": {"r²SCAN+rVV10": -0.82, "r²SCAN": -0.64, "PBEsol": -0.73, "LDA": -0.91}, "e31_C_per_m2": {"r²SCAN+rVV10": -0.69, "r²SCAN": -0.8, "PBEsol": -0.65, "LDA": -0.5}, "e32_C_per_m2": {"r²SCAN+rVV10": -1.46, "r²SCAN": -1.39, "PBEsol": -1.38, "LDA": -1.41}, "e15_C_per_m2": {"r²SCAN+rVV10": 0.01, "r²SCAN": -0.02, "PBEsol": 0.02, "LDA": 0.07}, "e24_C_per_m2": {"r²SCAN+rVV10": 0.75, "r²SCAN": 0.74, "PBEsol": 0.79, "LDA": 0.83}, "d33f_pm_per_V": {"r²SCAN+rVV10": -1.94, "r²SCAN": -1.5, "PBEsol": -1.79, "LDA": -2.14}, "C11_C22_C33_GPa": {"r²SCAN+rVV10": [455, 407, 428], "r²SCAN": [443, 409, 429], "PBEsol": [433, 390, 411], "LDA": [462, 408, 429]}, "C23_C13_C12_GPa": {"r²SCAN+rVV10": [151, 146, 202], "r²SCAN": [150, 140, 195], "PBEsol": [147, 143, 195], "LDA": [157, 159, 213]}, "C44_C55_C66_GPa": {"r²SCAN+rVV10": [96, 97, 142], "r²SCAN": [94, 93, 139], "PBEsol": [88, 91, 134], "LDA": [92, 97, 142]}, "gap_eV": {"r²SCAN+rVV10": 3.78, "r²SCAN": 3.87, "PBEsol": 3.38, "LDA": 3.33, "HSE06": 4.91}, "lattice_constants_A": {"r²SCAN+rVV10": [5.139, 4.931, 5.14], "r²SCAN": [5.155, 4.943, 5.154], "PBEsol": [5.135, 4.931, 5.14], "LDA": [5.089, 4.891, 5.098]}, "what_explains_them_in_r²SCAN+rVV10": {"angles_deg": [89.7, 89.9, 90.0], "volume_per_cation_site_A3": 32.56, "density_g_per_cm3": 10.673, "by_element": {"Er": {"coordination": 6.3, "bond_A": 2.228, "bader_charge_e": 2.19, "mean_born_charge_e": 3.93, "shift_against_O_pm_per_MV_per_cm": 0.92, "shift_against_O_pm_per_percent_of_strain": -1.3}, "Hf": {"coordination": 6.7, "bond_A": 2.113, "bader_charge_e": 2.72, "mean_born_charge_e": 5.18, "shift_against_O_pm_per_MV_per_cm": 0.66, "shift_against_O_pm_per_percent_of_strain": -0.73}, "O": {"coordination": 3.4, "bond_A": 2.116, "bader_charge_e": -1.37, "mean_born_charge_e": -2.59}}, "mean_stress_in_the_plane_GPa": -10.1, "anions'_mean_polar_shift_A": 0.285, "vacancies'_and_guest_anions'_sites": [{"what": "anion vacancy", "bonded_sites": ["Er", "Hf", "Hf"], "nearest_dopant_A": 2.0}], "effective_polar_frequency_per_cm": 323, "ions'_part_of_the_permittivity_33": {"linear": 16.7, "between fields of ±1 MV/cm": 16.7}, "with_the_ions_clamped": {"e33_C_per_m2": 0.62, "C33_GPa": 465}, "ions'_part_of_e33_C_per_m2": {"linear": -1.45, "between strains of ±0.5%": -1.45}}}, "tetragonal (P4₂/nmc)": {"orientation": "It has its fourfold axis in the film's plane.", "mean_static_permittivity": {"r²SCAN+rVV10": 38.3, "r²SCAN": 46.8, "PBEsol": 41.1, "LDA": 35.0}, "static_permittivity_normal_to_the_film": {"r²SCAN+rVV10": 48.5, "r²SCAN": 60.6, "PBEsol": 51.5, "LDA": 41.9}, "static_permittivity's_principal_values": {"r²SCAN+rVV10": [19.7, 40.3, 54.9], "r²SCAN": [19.7, 45.7, 75.1], "PBEsol": [21.2, 43.5, 58.6], "LDA": [21.3, 37.7, 46.0]}, "mean_optical_permittivity": {"r²SCAN+rVV10": 4.74, "r²SCAN": 4.71, "PBEsol": 5.15, "LDA": 5.18}, "gap_eV": {"r²SCAN+rVV10": 4.82, "r²SCAN": 4.88, "PBEsol": 4.22, "LDA": 4.15, "HSE06": 5.99}, "lattice_constants_A": {"r²SCAN+rVV10": [5.139, 4.931, 5.112], "r²SCAN": [5.155, 4.943, 5.125], "PBEsol": [5.135, 4.931, 5.109], "LDA": [5.089, 4.891, 5.063]}, "share_of_Hf_and_Zr_with_eight_bonds_of_those_that_vacancies_allow": {"r²SCAN+rVV10": 0.99, "r²SCAN": 0.99, "PBEsol": 0.99, "LDA": 0.99}, "what_explains_them_in_r²SCAN+rVV10": {"angles_deg": [90.5, 89.9, 90.0], "volume_per_cation_site_A3": 32.38, "density_g_per_cm3": 10.732, "by_element": {"Er": {"coordination": 7.8, "bond_A": 2.293, "bader_charge_e": 2.23, "mean_born_charge_e": 3.97, "shift_against_O_pm_per_MV_per_cm": 1.5}, "Hf": {"coordination": 6.8, "bond_A": 2.132, "bader_charge_e": 2.73, "mean_born_charge_e": 5.27, "shift_against_O_pm_per_MV_per_cm": 1.7}, "O": {"coordination": 3.5, "bond_A": 2.141, "bader_charge_e": -1.37, "mean_born_charge_e": -2.63}}, "mean_stress_in_the_plane_GPa": -7.7, "anions'_mean_tetragonal_shift_along_a_b_c_A": [0.2, 0.0, 0.07], "vacancies'_and_guest_anions'_sites": [{"what": "anion vacancy", "bonded_sites": ["Hf", "Hf", "Hf", "Hf"], "nearest_dopant_A": 4.0}], "effective_polar_frequency_per_cm": 217, "ions'_part_of_the_permittivity_33": {"linear": 43.6, "between fields of ±1 MV/cm": 44.4}}}, "monoclinic (P2₁/c)": {"orientation": "It has its long axis (when stress-free) along the film's normal and its twofold axis in the film's plane.", "mean_static_permittivity": {"r²SCAN+rVV10": 16.2, "r²SCAN": 16.5, "PBEsol": 17.1, "LDA": 16.4}, "static_permittivity_normal_to_the_film": {"r²SCAN+rVV10": 14.3, "r²SCAN": 14.6, "PBEsol": 15.0, "LDA": 14.3}, "static_permittivity's_principal_values": {"r²SCAN+rVV10": [14.0, 17.0, 17.7], "r²SCAN": [14.2, 17.4, 18.0], "PBEsol": [14.6, 17.9, 18.7], "LDA": [14.0, 17.1, 18.0]}, "mean_optical_permittivity": {"r²SCAN+rVV10": 4.55, "r²SCAN": 4.52, "PBEsol": 4.92, "LDA": 4.95}, "gap_eV": {"r²SCAN+rVV10": 4.18, "r²SCAN": 4.26, "PBEsol": 3.73, "LDA": 3.65, "HSE06": 5.33}, "lattice_constants_A": {"r²SCAN+rVV10": [5.139, 4.931, 5.362], "r²SCAN": [5.155, 4.943, 5.389], "PBEsol": [5.135, 4.931, 5.373], "LDA": [5.089, 4.891, 5.319]}, "what_explains_them_in_r²SCAN+rVV10": {"angles_deg": [97.9, 90.1, 90.0], "volume_per_cation_site_A3": 33.64, "density_g_per_cm3": 10.331, "by_element": {"Er": {"coordination": 6.7, "bond_A": 2.233, "bader_charge_e": 2.19, "mean_born_charge_e": 3.86, "shift_against_O_pm_per_MV_per_cm": 0.39}, "Hf": {"coordination": 6.5, "bond_A": 2.104, "bader_charge_e": 2.71, "mean_born_charge_e": 5.11, "shift_against_O_pm_per_MV_per_cm": 0.39}, "O": {"coordination": 3.4, "bond_A": 2.109, "bader_charge_e": -1.36, "mean_born_charge_e": -2.56}}, "mean_stress_in_the_plane_GPa": -10.1, "vacancies'_and_guest_anions'_sites": [{"what": "anion vacancy", "bonded_sites": ["Hf", "Hf", "Hf"], "nearest_dopant_A": 3.4}], "effective_polar_frequency_per_cm": 361, "ions'_part_of_the_permittivity_33": {"linear": 9.9, "between fields of ±1 MV/cm": 9.9}}}}, "changes": {"from": "HfO2 with Er on 6.25% of the cation sites and compensating vacancies on 1.56% of the O sites, as a (001) film at 0% biaxial strain", "the polar phase's static permittivity normal to the film": {"r²SCAN+rVV10": -0.6, "r²SCAN": -0.9, "PBEsol": -0.6, "LDA": -0.3, "methods_agree_on_the_sign": "yes"}, "the polar phase's e33, in C/m²": {"r²SCAN+rVV10": 0.51, "r²SCAN": 0.56, "PBEsol": 0.51, "LDA": 0.47, "methods_agree_on_the_sign": "yes"}, "the polar phase's d33 with its plane clamped, in pm/V": {"r²SCAN+rVV10": 1.44, "r²SCAN": 1.53, "PBEsol": 1.51, "LDA": 1.4, "methods_agree_on_the_sign": "yes"}, "the tetragonal phase's static permittivity normal to the film, with its fourfold axis in the film's plane": {"methods_agree_on_the_sign": "yes", "note": "In at least one method the other case's tetragonal cell is far from its pure phase."}, "the monoclinic phase's static permittivity normal to the film, with its long axis (when stress-free) along the film's normal and its twofold axis in the film's plane": {"r²SCAN+rVV10": -0.3, "r²SCAN": -0.4, "PBEsol": -0.3, "LDA": -0.2, "methods_agree_on_the_sign": "too close to tell"}}, "r²SCAN+rVV10_structure_of_the_polar_phase": {"cell_A": [[10.278, 0.0, 0.0], [0.0, 9.862, 0.0], [0.015, 0.059, 10.28]], "fractional_positions": {"Er": "0.9869 0.9948 0.9968; 0.7654 0.4874 0.7421", "Hf": "0.9835 0.9898 0.5017; 0.0181 0.7571 0.7503; 0.0192 0.7596 0.2501; 0.9830 0.4897 0.9996; 0.9847 0.4889 0.4971; 0.0163 0.2592 0.7503; 0.0184 0.2609 0.2507; 0.7651 0.9852 0.7469; 0.7689 0.9934 0.2536; 0.7397 0.7680 0.0174; 0.7344 0.7600 0.4971; 0.7676 0.4902 0.2509; 0.7338 0.2592 0.0025; 0.7337 0.2561 0.4982; 0.4836 0.9912 0.9965; 0.4821 0.9930 0.4965; 0.4990 0.7646 0.7411; 0.5151 0.7600 0.2485; 0.4859 0.4891 0.0035; 0.4859 0.4869 0.5029; 0.5176 0.2566 0.7519; 0.5169 0.2596 0.2503; 0.2607 0.9924 0.7496; 0.2665 0.9911 0.2482; 0.2332 0.7581 0.0000; 0.2311 0.7583 0.4980; 0.2692 0.4874 0.7511; 0.2687 0.4905 0.2520; 0.2325 0.2626 0.0041; 0.2333 0.2589 0.5003", "O": "0.8599 0.8440 0.8725; 0.8791 0.8463 0.6250; 0.8718 0.8522 0.3773; 0.8774 0.8500 0.1338; 0.9319 0.5925 0.8230; 0.8191 0.5870 0.5504; 0.9384 0.5849 0.3111; 0.8111 0.5859 0.0614; 0.8750 0.3422 0.8782; 0.8822 0.3487 0.6219; 0.8694 0.3521 0.3747; 0.8809 0.3558 0.1271; 0.9330 0.0820 0.7968; 0.8105 0.0804 0.5625; 0.9360 0.0891 0.3209; 0.8100 0.0921 0.0776; 0.6183 0.8624 0.8720; 0.6257 0.8931 0.6239; 0.6179 0.8950 0.3751; 0.6297 0.9030 0.1264; 0.5805 0.6482 0.5919; 0.6858 0.6643 0.3153; 0.5696 0.6612 0.0682; 0.6178 0.3931 0.8778; 0.6265 0.3843 0.6198; 0.6205 0.3981 0.3744; 0.6312 0.3963 0.1271; 0.6802 0.1496 0.8270; 0.5653 0.1561 0.5709; 0.6826 0.1618 0.3203; 0.5605 0.1632 0.0679; 0.3643 0.8543 0.8722; 0.3760 0.8553 0.6198; 0.3680 0.8522 0.3721; 0.3843 0.8534 0.1211; 0.4496 0.5881 0.8220; 0.3242 0.5930 0.5742; 0.4369 0.5897 0.3238; 0.3189 0.5893 0.0712; 0.3707 0.3525 0.8758; 0.3811 0.3510 0.6263; 0.3717 0.3531 0.3775; 0.3801 0.3527 0.1276; 0.4352 0.0819 0.8139; 0.3139 0.0881 0.5678; 0.4353 0.0877 0.3173; 0.3162 0.0863 0.0645; 0.1216 0.8889 0.8686; 0.1299 0.8961 0.6224; 0.1194 0.8977 0.3752; 0.1375 0.8906 0.1282; 0.1894 0.6573 0.8173; 0.0680 0.6585 0.5693; 0.1858 0.6602 0.3208; 0.0635 0.6633 0.0659; 0.1213 0.3979 0.8761; 0.1332 0.3971 0.6268; 0.1219 0.3969 0.3756; 0.1322 0.4047 0.1272; 0.1818 0.1597 0.8247; 0.0652 0.1627 0.5664; 0.1876 0.1626 0.3188; 0.0699 0.1720 0.0767"}}, "run_times": ["one phase's search with PET-MAD, and its r²SCAN+rVV10 relaxations in our DFT code, 6 runs (95 atoms): 792 to 3,794 s each on 4 vCPUs (AMD EPYC).", "one phase's r²SCAN+rVV10 relaxations in our DFT code as a clamped film, with starts and steps from PET-MAD, 3 runs (95 atoms): 324 to 720 s each on 8 vCPUs (Intel Xeon).", "r²SCAN+rVV10 relaxations and responses to fields and strains, for 3 phases, in our DFT code (95 atoms): 2,981 s on 16 vCPUs (AMD EPYC).", "the phases relaxed again in r²SCAN, in our DFT code, with steps from PET-MAD (95 atoms): 288 s on 8 vCPUs (Intel Xeon).", "r²SCAN relaxations and responses to fields and strains, for 3 phases, in our DFT code (95 atoms): 3,543 s on 16 vCPUs (Intel Xeon).", "the phases relaxed again in PBEsol, in our DFT code, with steps from PET-MAD (95 atoms): 145 s on 8 vCPUs (Intel Xeon).", "PBEsol relaxations and responses to fields and strains, for 3 phases, in our DFT code (95 atoms): 2,432 s on 16 vCPUs (Intel Xeon).", "the phases relaxed again in LDA, in our DFT code, with steps from PET-MAD (95 atoms): 244 s on 8 vCPUs (Intel Xeon).", "LDA relaxations and responses to fields and strains, for 3 phases, in our DFT code (95 atoms): 2,484 s on 16 vCPUs (AMD EPYC).", "HSE06 single points in our DFT code, with a search for lower electronic states (95 atoms): 31 s on one H100."]}